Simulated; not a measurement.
{"formula": "Ba2MnSi2O7Cl", "space_group": "P4bm", "property": "effective masses", "method": {"name": "r²SCAN+U without spin–orbit coupling or phonons, as the bare bands' conductivity masses, averaged over each edge's carriers at 300 K", "program": "The DFT code and BoltzTraP2 26.3.1"}, "notes": ["A carrier's mass is the harmonic mean over directions.", "The distance to the next band is the least at one k-point, among the states within 0.1 eV of the edge.", "The moments are held in their order, which a real crystal may have lost at 300 K. Another order, even of nearly the same energy, can halve or double a heavy mass.", "Values are capped at 50 mₑ. A heavier mass is only rough, and the interpolation's noise can make it far too light.", "These masses can depend strongly on the U, and with the same U two codes differed by a quarter in one of our tests. Real carriers in such a crystal may hop as small polarons, which are left out.", "The remaining notes are on the crystal's structure and ground state.", "In our tests on oxides, the gap in r²SCAN with a U missed measured ones by 0.5 eV on average, and was about as often too wide as too narrow.", "r²SCAN+U can choose the wrong magnetic order, or give one to a crystal that really has none."], "caution": "Some of these results are doubtful; see the notes after them.", "values": {"electron_mass_mₑ": 2.7, "electron_masses_by_direction_mₑ": {"in the ab plane": 1.8, "along c": "over 50"}, "electron_density_of_states_mass_mₑ": 4.4, "effective_density_of_conduction_states_at_300_K_per_cm3": 2.3e+20, "distance_to_the_next_conduction_band_of_its_spin_eV": 0.0, "hole_mass_mₑ": 4.0, "hole_masses_by_direction_mₑ": {"in the ab plane": 45, "along c": 1.4}, "hole_density_of_states_mass_mₑ": 12, "effective_density_of_valence_states_at_300_K_per_cm3": 1e+21, "distance_to_the_next_valence_band_of_its_spin_eV": 0.0}, "structure": {"cell": {"a": 8.519, "c": 5.428}, "sites": [["Ba", "4c", 0.1699, 0.6699, 0], ["Mn", "2a", 0, 0, 0.3813], ["Si", "4c", 0.3703, 0.8703, 0.4778], ["O", "2b", 0.5, 0, 0.3693], ["O", "4c", 0.3703, 0.8703, 0.7712], ["O", "8d", 0.0791, 0.2074, 0.3415], ["Cl", "2a", 0, 0, 0.8513]], "relaxed_in": "r²SCAN+U (U = 1.7 eV on Mn)", "starting_structure": "a measured one from the Crystallography Open Database"}, "ground_state": {"method": "r²SCAN+U", "program": "dft", "energy_above_hull_meV_per_atom": 0, "magnetic_order": "antiferromagnetic"}, "notes_on_the_results": {"notes": ["Electrons: 1.84 mₑ in the ab plane and 220 along c, with a harmonic mean of 2.74. Their density-of-states mass, with all bands and valleys, is 4.37 mₑ. At the edge's own wavevector, the next band of its spin lies 0.02 eV higher. Among the states within 0.1 eV of the edge, that vertical distance falls to zero.", "Two bands of one spin meet at the valence top, to within 5 meV.", "The magnetic cell is twice as large as the crystal's primitive cell. That folds the bands, so the next band can be the same one, brought from another wavevector.", "The remaining notes are on the crystal's structure and ground state.", "In rougher runs, whose k-points may differ, another magnetic order lies only 0.5 meV per Mn above the one that is given, and has a gap in r²SCAN+U that is about 0.5 eV narrower."], "on_the_method": {"known_error": "We have no test on magnets or on bands as narrow as its holes', whose masses depend strongly on the functional and the U, and whose real carriers often hop as small polarons."}}, "run_times": {"this_property": ["r²SCAN+U single point with band energies, 8 runs (52 atoms, 54 k-points, spin-polarised): from 40 s (bands at 1 k-point) to 6.4 min (bands at 160 k-points) on 16 vCPUs (AMD EPYC), summing to 31 min.", "BoltzTraP2, band interpolation and Boltzmann transport (52 atoms, 26 bands, 193 irreducible k-points): 3 s on 4 vCPUs (AMD EPYC).", "Together these used 8.3 vCPU-hours."]}}